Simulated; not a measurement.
{"formula": "Ca5Cu2Ir2O12", "space_group": "P1", "property": "band gap", "method": {"name": "HSE06, without phonons or spin–orbit coupling", "program": "The DFT code (and the DFT code for the ground state's spin–orbit coupling)", "known_error": "In our tests on 44 magnetic insulators of 3d metals, HSE06 missed the measured gap, mostly an edge of absorption, by 0.7 eV on average, and was usually too wide."}, "notes": ["The least direct gap is taken within one spin.", "Spin–orbit coupling, which is left out, may change this gap.", "An atomic sphere holds only a third to three quarters of a 4d or 5d ion's spin.", "Coordinates of k are in the reciprocal axes of the conventional cell.", "The remaining notes are on the crystal's structure and ground state.", "r²SCAN binds monovalent Cu in oxides too weakly against divalent Cu and the metal, by about 0.1 eV for each Cu atom in our test against measurement. So it makes Cu₂O unstable against CuO and Cu, though the real one is stable.", "The magnetic orders were compared without spin–orbit coupling, which is strong on Ir, and can change which is lowest.", "r²SCAN can choose the wrong magnetic order, or give one to a crystal that really has none."], "caution": "Some of these results are doubtful; see the notes after them.", "structure": {"cell": {"a": 6.436, "b": 6.484, "c": 6.445, "alpha": 91.48, "beta": 92.32, "gamma": 90.63}, "sites": [["Ca", "1a", 0, 0, 0], ["Ca", "1a", 0.1329, 0.852, 0.4837], ["Ca", "1a", 0.4984, 0.117, 0.8649], ["Ca", "1a", 0.6455, 0.6166, 0.6951], ["Ca", "1a", 0.7968, 0.4846, 0.2004], ["Cu", "1a", 0.2163, 0.4745, 0.7552], ["Cu", "1a", 0.5594, 0.0037, 0.4099], ["Ir", "1a", 0.3883, 0.7275, 0.0896], ["Ir", "1a", 0.888, 0.2331, 0.5968], ["O", "1a", 0.1048, 0.6833, 0.1558], ["O", "1a", 0.1752, 0.178, 0.7144], ["O", "1a", 0.2963, 0.7671, 0.7917], ["O", "1a", 0.3531, 0.0189, 0.1841], ["O", "1a", 0.4348, 0.4486, 0.9693], ["O", "1a", 0.4965, 0.7126, 0.3812], ["O", "1a", 0.6001, 0.2873, 0.5042], ["O", "1a", 0.6725, 0.7974, 0.0196], ["O", "1a", 0.7818, 0.9488, 0.6357], ["O", "1a", 0.8199, 0.2993, 0.8843], ["O", "1a", 0.9455, 0.1555, 0.3204], ["O", "1a", 0.9781, 0.5264, 0.5623]], "relaxed_in": "r²SCAN", "starting_structure": "a calculated one from the Materials Project"}, "values": {"band_gap_eV": 1.59, "gap_type": "indirect", "valence_top_at": "zone-boundary point k = (0.5, 0, −0.5)", "conduction_bottom_at": "zone-boundary point k = (0, 0.5, 0)", "least_direct_gap_eV": 1.7, "least_direct_gap_at": "Γ", "band_gap_with_spin_orbit_eV": null, "sizes_of_the_largest_moments_within_atomic_spheres_μB": {"Ir": 0.86, "Cu": 0.71, "O": 0.27}}, "ground_state": {"method": "r²SCAN", "program": "The DFT code, and the DFT code for spin–orbit coupling, in r²SCAN's locally collinear form", "energy_above_hull_meV_per_atom": 91, "band_gap_eV": 0.38, "band_gap_with_spin_orbit_eV": 0.42, "magnetic_order": "ferrimagnetic"}, "notes_on_the_results": {"notes": ["Both edges belong to the spin of the negative moments.", "HSE06 can hold up moments and open a false gap in a compound of a 4d or 5d metal that is really a metal, as many ruthenates and molybdates are.", "HSE06 with spin–orbit coupling isn't set up here for magnets. The change that the coupling makes in r²SCAN would leave a gap of 1.63 eV, but what it does to this partly filled shell there needn't hold in HSE06.", "The remaining notes are on the crystal's structure and ground state.", "Its opposed Cu and Ir moments are equal, as in an antiferromagnet, and it counts as ferrimagnetic only because no symmetry relates their sites.", "The two runs' gaps are 0.44 eV with the coupling and 0.40 eV without it, and the gap that is given adds that change to the ground state's own. With the coupling, single spins ended up to 66° from their starting order and axis, so its changes include that.", "With spin–orbit coupling, Ir's spin density can point many ways within each atom, and r²SCAN has no unique form for that. The run with it takes the locally collinear form, which follows the spin's direction at each point. The gap and Ir's spin can depend strongly on that choice, and on the code. The projected form, which is the DFT code's default and takes only the spin along one axis, tends to give narrower gaps, and the multicollinear form wider ones. None is known to be the most accurate."]}, "run_times": {"this_property": ["HSE06 single point with band energies (21 atoms, 36 k-points, bands at 7 k-points, spin-polarised): 1.7 min on 16 vCPUs (AMD EPYC)."]}}